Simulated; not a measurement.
{"formula": "VIr2Zn2", "space_group": "Cmmm", "property": "plasma frequency and Fermi velocity", "method": {"name": "r²SCAN", "program": "The DFT code and BoltzTraP2 26.3.1", "known_error": "In our tests on 28 metals, its plasma frequencies missed the measured ones by 13% in the median and were mostly too high, most of all in the magnets Fe and FeSn, at 1.7 and 2.6 times the measured."}, "notes": ["BoltzTraP2 interpolated the bands from 280 irreducible k-points. The sums over the Fermi surface are at 300 K, without spin–orbit coupling. The plasma frequency is Drude's, unscreened. All electrons are taken to have one mean free path λ, which isn't calculated. Correlations that make electrons heavier are left out.", "These are the figures of the magnetic order that is given, and can change much with that order.", "The remaining notes are on the crystal's structure and ground state.", "r²SCAN can give a metal moments that are too large, or that the real one lacks, and can choose the wrong order."], "caution": "The crystal's structure or ground state is in some doubt; see the notes after the results.", "structure": {"cell": {"a": 2.799, "b": 18.086, "c": 2.842}, "sites": [["V", "2a", 0, 0, 0], ["Ir", "4j", 0, 0.4082, 0.5], ["Zn", "4i", 0, 0.1886, 0]], "relaxed_in": "r²SCAN", "starting_structure": "a calculated one from the Alexandria database"}, "values": {"plasma_frequency_eV": 5.33, "rms_fermi_velocity_1e5_m_per_s": 5.5, "resistivity_times_mean_free_path_1e-16_ohm_m2": 10.5, "lowest_plasma_frequency_eV": 4.94, "highest_plasma_frequency_eV": 5.58, "resistivity_times_mean_free_path_along_best_axis_1e-16_ohm_m2": 9.43, "resistivity_times_mean_free_path_along_worst_axis_1e-16_ohm_m2": 13.3}, "ground_state": {"method": "r²SCAN", "program": "dft", "energy_above_hull_meV_per_atom": 65, "magnetic_order": "antiferromagnetic", "kind_of_order_is_decided_in_this_method": false}, "notes_on_the_results": {"notes": ["The plasma frequency is 5.58 eV along c, 5.45 along a and 4.94 along b, with a root mean square of 5.33. On their own k-mesh, these sums have 0.52 states per eV and atom at the Fermi level.", "The resistivity times λ is 9.43 × 10⁻¹⁶ Ω m² along c, 9.57 along a and 13.3 along b, with a harmonic mean of 10.5.", "The remaining notes are on the crystal's structure and ground state.", "The magnetic order is undecided, since the lowest states are too close to rank with confidence."]}, "run_times": {"this_property": ["r²SCAN single point with band energies, 3 runs (10 atoms, 720 k-points, spin-polarised): from 24 s (bands at 119 k-points) to 34 s (bands at 320 k-points) on 16 vCPUs (AMD EPYC), summing to 89 s.", "BoltzTraP2, band interpolation and Boltzmann transport, 2 runs (10 atoms, 26 bands): 36 s (280 irreducible k-points) and 38 s (119 irreducible k-points) on 4 vCPUs (AMD EPYC).", "Together these used 29 vCPU-minutes."]}}